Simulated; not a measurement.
{"formula": "(NH4)2ZnF4", "space_group": "P2_1/c", "property": "electric field gradients and quadrupole couplings", "method": {"name": "r²SCAN+rVV10", "program": "dft", "known_error": "In our tests on 74 crystals, 83 quadrupole couplings of various elements lay typically 10% from the measured ones, and within 25% four times in five, though small ones can be far off."}, "notes": ["The gradients are for atoms at rest. Vzz is the tensor's principal value of largest size. A coupling is the size of eQVzz/h, for the isotope's tabulated quadrupole moment Q (Stone, IAEA, INDC(NDS)-0833, 2021). A site's number counts its element's sites in the structure's order.", "Our tests had no ²H, and no ¹⁴N in a molecule. Where water or a CH₃, NH₃ or NH₄ group turns, a measured coupling is an average, and can be far smaller.", "The remaining notes are on the crystal's structure and ground state.", "The gap in r²SCAN+rVV10 is typically 20 to 30% too narrow, by our tests."], "caution": "Some of these results are doubtful; see the notes after them.", "structure": {"cell": {"a": 7.232, "b": 5.786, "c": 5.73, "beta": 108.91}, "sites": [["N", "4e", 0.3086, 0.0057, 0.6277], ["H", "4e", 0.2054, 0.5885, 0.1764], ["H", "4e", 0.2933, 0.5258, 0.9457], ["H", "4e", 0.2843, 0.1802, 0.6421], ["H", "4e", 0.4487, 0.531, 0.2388], ["Zn", "2a", 0, 0, 0], ["F", "4e", 0.0169, 0.7319, 0.2389], ["F", "4e", 0.294, 0.0204, 0.1342]], "relaxed_in": "r²SCAN+rVV10", "starting_structure": "a guess, made by putting other elements into another crystal's structure, and relaxing or resizing it with learned potentials"}, "values": {"sites": {"N": {"Vzz_1e21_V_per_m2": 0.4, "asymmetry": 0.96, "Vzz_axis": "at 20° to the line to its nearest atom, an H", "isotope": "14N", "quadrupole_coupling_size_MHz": 0.197, "highest_NQR_line_MHz": 0.195}, "H1": {"Vzz_1e21_V_per_m2": 2.68, "asymmetry": 0.0, "isotope": "2H", "quadrupole_coupling_size_MHz": 0.185, "highest_NQR_line_MHz": 0.139}, "H2": {"Vzz_1e21_V_per_m2": 2.85, "asymmetry": 0.03, "isotope": "2H", "quadrupole_coupling_size_MHz": 0.197, "highest_NQR_line_MHz": 0.149}, "H3": {"Vzz_1e21_V_per_m2": 2.71, "asymmetry": 0.02, "isotope": "2H", "quadrupole_coupling_size_MHz": 0.187, "highest_NQR_line_MHz": 0.141}, "H4": {"Vzz_1e21_V_per_m2": 2.84, "asymmetry": 0.01, "isotope": "2H", "quadrupole_coupling_size_MHz": 0.196, "highest_NQR_line_MHz": 0.148}, "Zn": {"Vzz_1e21_V_per_m2": -1.44, "asymmetry": 0.33, "isotope": "67Zn", "quadrupole_coupling_size_MHz": 4.25, "highest_NQR_line_MHz": 1.25}, "F1": {"Vzz_1e21_V_per_m2": 8.78, "asymmetry": 0.35}, "F2": {"Vzz_1e21_V_per_m2": 5.32, "asymmetry": 0.16}}}, "ground_state": {"method": "r²SCAN+rVV10", "program": "dft", "energy_above_hull_meV_per_atom": 0, "magnetic_order": "none"}, "notes_on_the_results": {"notes": ["By Löwdin's projections, N's p orbital along the axis of Vzz holds 1.40 electrons, and the two across it 1.42 each on average. These counts move charge from anions to cations, so they compare only between sites with like neighbours, and to about 0.03 electron. In our tests an imbalance of under 0.2 electron followed the gradient poorly.", "Where the asymmetry is near 1, Vzz's sign and axis say little."]}, "run_times": {"this_property": ["r²SCAN+rVV10 single point with electric field gradients (30 atoms, 160 k-points): 10 s on 16 vCPUs (Intel Xeon).", "r²SCAN+rVV10 single point (30 atoms, 160 k-points): 6 s on 16 vCPUs (AMD EPYC).", "Together these used 4.3 vCPU-minutes."]}}